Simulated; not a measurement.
{"formula": "CuAl2O4", "space_group": "Fd-3m", "property": "relaxed structure and ground state", "method": {"name": "optB86b-vdW", "program": "VASP 6.6.1", "in_general": "The crystal is relaxed with density functional theory in VASP, a plane-wave PAW code, using optB86b-vdW, a nonlocal van der Waals functional, with spin. DFT starts from a learned potential's guess (PET-MAD or PET-OMat) where that lies near the starting structure, and from the starting structure too where the guess goes far. A few collinear magnetic orders are tried wherever a moment survives, and the relaxation keeps the starting symmetry unless such an order lowers it. All this is at 0 K, for perfectly ordered crystals, without zero-point energy, spin–orbit coupling or a Hubbard U. VASP gives the energies, forces and stresses, and our own optimiser moves the atoms and the cell, with the stress corrected for the finite cutoff.", "caveats": ["The ground state's runs didn't search the filling of the open d or f shell, so a state of lower energy, perhaps with a gap, may have been missed.", "It is calculated as a normal spinel, with all the Cu on the tetrahedral sites. Real samples are partly inverted."]}, "structure": {"origin_choice": 2, "cell": {"a": 8.12}, "sites": [["Cu", "8a", 0.125, 0.125, 0.125], ["Al", "16d", 0.5, 0.5, 0.5], ["O", "32e", 0.2644, 0.2644, 0.2644]], "relaxed_in": "optB86b-vdW", "starting_structure": "a calculated one from the Materials Project", "before_relaxation": {"space_group": "Fd-3m", "origin_choice": 2, "cell": {"a": 8.062}, "sites": [["Cu", "8a", 0.125, 0.125, 0.125], ["Al", "16d", 0.5, 0.5, 0.5], ["O", "32e", 0.2645, 0.2645, 0.2645]]}}, "values": {"volume_Å3_per_atom": 9.56, "density_g_per_cm3": 4.5, "formation_energy_eV_per_atom": -2.435, "band_gap_eV": 0.0, "magnetic_order": "ferromagnetic", "net_spin_moment_μB_per_formula_unit": 1.0, "largest_atomic_spin_moment_μB": 0.62}, "notes_on_the_results": {"notes": ["Relaxed CuAl₂O₄: space group Fd-3m, 14 atoms in the primitive cell, 9.56 Å³ per atom, 4.50 g/cm³", "Neighbours: Cu has 4 O at 1.96 Å [CuO₄ tetrahedron]. Al has 6 O at 1.92 Å [AlO₆ octahedron, angles 83 to 97°]. O has 3 Al at 1.92 Å and 1 Cu at 1.96 Å. The shortest Al–Al distance is 2.87 Å, Cu–Al 3.37 Å and Cu–Cu 3.52 Å.", "Formation energy: −2.435 eV per atom, from fcc Cu (space group Fm-3m), fcc Al (space group Fm-3m) and O₂ molecules.", "Magnetism: ferromagnetic, with a net moment of 1.00 μB per formula unit (μ₀M = 0.174 T). The moments within atomic spheres, whose radii are about 0.4 of each atom's shortest bond and so grow with it, are Cu 0.62, O 0.08 μB.", "This is the lowest state found from 15 collinear starts. On the structure relaxed from parallel spins, rougher runs with fewer k-points give the states these energies in meV per Cu, by the share of Cu–Cu pairs that are opposed: parallel, 0; all at 3.52 Å and all at 6.73 Å, +16.9; 1/4 at 3.52 Å and 7/12 at 6.73 Å, +29; 1/4 at 3.52 Å and 3/4 at 6.73 Å, +33. With the full k-points, and relaxed only where that promised a gain, the best other state lies 20 meV per Cu higher. The list leaves out further states, from +41 up.", "Band gap (optB86b-vdW): none, so it is a metal. The density of states at the Fermi level, averaged over about 0.1 eV, is 0.72 per eV per atom. Its spin polarisation is 100%, in favour of the minority spin. It is a half-metal: the majority spin has a gap of 3.67 eV, with the Fermi level 0.20 eV above the gap's lower edge."]}, "run_times": {"this_calculation": ["VASP, optB86b-vdW single point, 16 runs (14 atoms): from 21 s (5×5×5 k-mesh, light settings) to 2.5 min (7×7×7 k-mesh, spin-polarised) on 16 vCPUs, summing to 15 min.", "VASP, optB86b-vdW single point, 4 runs (spin-polarised, light settings): from 71 s (28 atoms, 64 k-points) to 7.8 min (56 atoms, 32 k-points) on 32 vCPUs, summing to 14 min.", "The learned potential PET-OMat, finite-difference Hessian to precondition DFT's relaxation (14 atoms): 11 s on 4 vCPUs (AMD EPYC).", "VASP, optB86b-vdW relaxation (14 atoms, 6×6×6 k-mesh, spin-polarised, 3 steps): 2.8 min on 16 vCPUs (AMD EPYC).", "VASP, optB86b-vdW single point with band energies (14 atoms, 7×7×7 k-mesh, bands at 56 k-points, spin-polarised): 2.5 min on 16 vCPUs (AMD EPYC).", "Together these used 13 vCPU-hours."]}}